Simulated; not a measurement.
{"material": "amorphous Hf₈₁Zr₁₉ oxide", "family": "amorphous high-κ oxides", "design": {"base": "Hf", "second": "Zr", "second_percent": 19, "third": null, "third_percent": 0, "fourth": null, "fourth_percent": 0, "nitrogen": 0}, "nominal_atomic_percent": {"Hf": 27.0, "O": 66.67, "Zr": 6.33}, "method": "One cell of this glass, which learned potentials quenched from the melt and DFT then relaxed. One cell's values scatter about the glass's. Springs kept the hot anions from pairing. So fast a quench leaves more disorder than a real glass has, and the composition may really crystallise or unmix. VASP then calculated the cells in r²SCAN+rVV10 at one k-point, without spin. A cell counts as relaxed if no force is over 0.15 eV/Å. A learned potential proposes how the ions follow a strain or a field, and directions in which it slides are pinned. That can leave one cell's modulus a fifth too high. The moduli are Voigt's averages, an upper bound. Neighbours are counted within 1.32 times the cation's usual distance to its three nearest anions, and their means are over the cations. The mean bond length averages each kind of bond's median. The formation energy is from the elements' crystals and molecules, whose runs had their own cutoff and k-meshes, with no correction. The electrons' responses are plain r²SCAN's. The spectrum is of independent electrons on a finer mesh, with the empty bands raised by HSE06's shift. Tauc's line is fitted where α is 30,000 to 200,000 per cm, and no gap is given where it ends well below the cells' lowest transitions. The index is at 633 nm, from ε∞ in a finite field, with that spectrum's dispersion.", "check_against_measurements": {"summary": "Against measurements on dense films and bulk glasses of oxides and oxynitrides, this method's mean error, and its root-mean-square error in a change, were: density 1% low and 5% (45 cases); Young's modulus 18% low and 21% (29 cases); index 1% high and 3% (34 cases); dielectric constant κ 3% low and 37% (76 cases); Tauc gap 13% low and 23% (31 cases, and 1 with no value). Over amorphous materials of all sorts, they were 1% high and 2% for 50 bond lengths, and 1% high and 13% for 53 coordination numbers. No formation energy or thermal conductivity was compared.", "properties": {"density": {"bar": "met", "least_change_taken_as_resolved": "12%"}, "Young's modulus": {"bar": "missed, with an error in a change of 21% (23% among films), against a bar of 11% and 64% for predicting no change", "least_change_taken_as_resolved": "26%"}, "refractive index": {"bar": "missed, with an error in a change of 4.1% among films, against a bar of 3.5% and 19% for predicting no change", "least_change_taken_as_resolved": "7%"}, "dielectric constant κ": {"bar": "missed, with an error in a change of 37% (45% among films), against a bar of 15% and 90% for predicting no change", "least_change_taken_as_resolved": "57%"}, "Tauc gap": {"bar": "missed, with an error in a change of 23%, against a bar of 9% and 39% for predicting no change", "least_change_taken_as_resolved": "26%"}, "mean bond length": {"bar": "missed, with an error in a change of 2.7% among films, against a bar of 2% and 22% for predicting no change", "least_change_taken_as_resolved": "4%"}, "mean coordination number": {"bar": "missed, with an error in a change of 13% (15% among films), against a bar of 10% and 69% for predicting no change", "least_change_taken_as_resolved": "17%"}}}, "atoms_in_the_cell": {"Hf": 27, "O": 68, "Zr": 7}, "density_g_per_cm3": 8.216, "youngs_modulus_gpa": 136.273, "mean_coordination": 6.324, "mean_bond_length_angstrom": 2.113, "formation_energy_ev_per_atom": -3.686, "bulk_modulus_gpa": 118.385, "shear_modulus_gpa": 52.086, "failures": [], "structure_from_the_learned_potential": {"cubic_cell_side_angstrom": 11.001, "positions_angstrom": {"Hf": [[9.2, 7.007, 9.213], [6.666, 9.01, 1.734], [5.735, 10.909, 7.133], [7.122, 0.924, 2.893], [7.789, 6.424, 3.179], [5.984, 8.234, 9.034], [5.742, 3.862, 2.906], [0.203, 5.714, 0.457], [8.211, 0.2, 10.303], [10.314, 1.187, 4.244], [2.293, 6.879, 9.069], [9.532, 3.637, 2.595], [6.231, 7.924, 5.964], [0.234, 9.276, 2.006], [3.153, 3.693, 7.405], [0.161, 1.777, 0.534], [5.708, 2.437, 9.011], [7.848, 2.489, 5.851], [10.267, 4.516, 6.416], [3.276, 8.694, 3.804], [3.592, 0.61, 1.902], [7.099, 5.296, 0.199], [3.371, 5.448, 1.396], [8.742, 9.387, 4.319], [2.732, 0.83, 5.608], [8.775, 9.645, 7.577], [3.679, 8.807, 0.409]], "O": [[10.118, 10.553, 3.111], [2.34, 1.751, 0.805], [2.423, 1.685, 7.516], [9.15, 5.413, 7.996], [2.665, 1.282, 3.595], [3.752, 2.994, 9.377], [0.779, 3.715, 7.402], [9.134, 5.914, 0.024], [6.912, 10.055, 3.522], [5.24, 4.698, 0.96], [10.618, 3.816, 0.891], [4.639, 9.709, 2.19], [2.145, 9.744, 2.291], [3.743, 4.085, 2.936], [9.608, 5.587, 3.228], [8.41, 0.722, 4.775], [5.752, 8.978, 10.91], [0.316, 2.3, 2.805], [0.605, 1.175, 5.733], [2.999, 3.044, 5.455], [10.804, 8.339, 3.977], [9.43, 1.657, 10.693], [9.219, 9.009, 10.027], [1.518, 5.085, 2.333], [1.755, 8.333, 7.827], [7.837, 4.459, 6.1], [5.097, 9.009, 7.369], [6.868, 4.074, 9.566], [9.544, 3.139, 4.622], [6.849, 1.635, 7.379], [2.267, 9.826, 5.229], [7.665, 4.345, 1.99], [1.807, 8.553, 10.631], [4.998, 8.144, 4.501], [5.328, 1.641, 2.143], [2.773, 5.56, 7.758], [10.333, 8.37, 7.897], [5.271, 3.815, 7.413], [2.139, 7.267, 4.553], [7.602, 10.686, 1.166], [6.173, 5.475, 3.893], [9.513, 2.568, 7.083], [0.216, 6.681, 9.653], [2.197, 5.532, 10.799], [10.848, 6.522, 5.882], [7.936, 7.515, 4.894], [0.103, 10.602, 0.441], [7.075, 10.151, 8.758], [4.613, 0.675, 8.592], [7.777, 7.849, 7.781], [8.807, 1.821, 2.391], [0.912, 2.219, 9.735], [0.71, 4.475, 4.722], [6.658, 2.564, 4.152], [3.582, 10.761, 10.976], [3.52, 7.331, 1.91], [5.651, 6.554, 7.293], [0.26, 7.269, 1.692], [4.104, 7.536, 9.778], [6.722, 6.918, 1.489], [1.357, 10.915, 8.774], [8.491, 8.323, 2.531], [10.031, 9.811, 5.901], [9.757, 0.129, 8.543], [4.649, 0.412, 5.593], [6.705, 1.432, 10.333], [7.049, 6.601, 9.662], [7.312, 9.77, 6.08]], "Zr": [[0.206, 1.695, 7.851], [0.33, 9.432, 9.52], [0.499, 6.361, 3.792], [2.004, 3.351, 3.701], [6.919, 5.138, 7.764], [0.63, 8.405, 6.111], [2.8, 1.167, 9.654]]}}, "structure_relaxed_by_dft": {"cubic_cell_side_angstrom": 10.978, "positions_angstrom": {"Hf": [[9.181, 6.999, 9.201], [6.64, 8.995, 1.737], [5.72, 10.875, 7.118], [7.11, 0.924, 2.889], [7.769, 6.413, 3.175], [5.959, 8.208, 9.019], [5.732, 3.857, 2.892], [0.208, 5.692, 0.453], [8.197, 0.194, 10.281], [10.283, 1.179, 4.241], [2.281, 6.86, 9.054], [9.531, 3.639, 2.608], [6.217, 7.89, 5.954], [0.216, 9.249, 2.003], [3.163, 3.692, 7.384], [0.155, 1.773, 0.541], [5.704, 2.429, 8.99], [7.815, 2.486, 5.838], [10.235, 4.507, 6.388], [3.275, 8.674, 3.792], [3.589, 0.621, 1.897], [7.101, 5.277, 0.202], [3.367, 5.431, 1.383], [8.714, 9.372, 4.316], [2.719, 0.831, 5.601], [8.75, 9.627, 7.554], [3.662, 8.793, 0.412]], "O": [[10.078, 10.533, 3.097], [2.331, 1.769, 0.819], [2.43, 1.694, 7.5], [9.149, 5.403, 7.98], [2.661, 1.267, 3.592], [3.751, 2.998, 9.358], [0.779, 3.712, 7.375], [9.122, 5.89, 0.028], [6.891, 10.036, 3.518], [5.235, 4.695, 0.946], [10.6, 3.8, 0.892], [4.624, 9.707, 2.187], [2.132, 9.717, 2.288], [3.736, 4.089, 2.924], [9.586, 5.584, 3.233], [8.377, 0.721, 4.769], [5.739, 8.958, 10.895], [0.317, 2.279, 2.805], [0.603, 1.161, 5.733], [2.988, 3.04, 5.438], [10.797, 8.334, 3.969], [9.401, 1.663, 10.669], [9.184, 8.984, 10.011], [1.511, 5.075, 2.306], [1.744, 8.323, 7.823], [7.84, 4.461, 6.08], [5.083, 8.978, 7.351], [6.871, 4.054, 9.546], [9.519, 3.12, 4.627], [6.843, 1.613, 7.371], [2.257, 9.8, 5.222], [7.654, 4.341, 2.001], [1.798, 8.528, 10.614], [5.012, 8.137, 4.463], [5.318, 1.656, 2.138], [2.778, 5.558, 7.727], [10.3, 8.346, 7.87], [5.275, 3.794, 7.378], [2.153, 7.238, 4.54], [7.588, 10.664, 1.171], [6.152, 5.469, 3.895], [9.483, 2.556, 7.072], [0.217, 6.684, 9.636], [2.195, 5.512, 10.76], [10.827, 6.506, 5.858], [7.93, 7.5, 4.889], [0.105, 10.581, 0.436], [7.053, 10.118, 8.744], [4.6, 0.674, 8.57], [7.747, 7.83, 7.757], [8.795, 1.827, 2.4], [0.909, 2.215, 9.719], [0.686, 4.45, 4.687], [6.637, 2.566, 4.149], [3.562, 10.745, 10.956], [3.518, 7.315, 1.908], [5.635, 6.524, 7.284], [0.258, 7.25, 1.688], [4.087, 7.524, 9.758], [6.714, 6.903, 1.476], [1.362, 10.891, 8.735], [8.477, 8.307, 2.525], [10.007, 9.803, 5.885], [9.735, 0.119, 8.534], [4.638, 0.406, 5.575], [6.681, 1.417, 10.323], [7.035, 6.581, 9.644], [7.284, 9.749, 6.06]], "Zr": [[0.202, 1.705, 7.834], [0.334, 9.416, 9.489], [0.506, 6.35, 3.778], [2.006, 3.338, 3.681], [6.931, 5.131, 7.761], [0.635, 8.394, 6.094], [2.793, 1.172, 9.628]]}}, "run_times": ["melt and quench on the learned potential PET-MAD-S 1.6 (with VASP's single points, to correct its pressure), 6 runs (99 to 102 atoms): 5,517 to 12,728 s each on 4 vCPUs (AMD EPYC, Intel Xeon).", "r²SCAN+rVV10 relaxation in VASP, 6 runs (99 to 102 atoms): 254 to 931 s each on 16 vCPUs (AMD EPYC, Intel Xeon).", "r²SCAN response to a field in VASP, 4 runs (99 to 102 atoms): 890 to 2,218 s each on 16 vCPUs (AMD EPYC, Intel Xeon).", "r²SCAN+rVV10 force constants in VASP, 4 runs (99 to 102 atoms): 516 to 913 s each on 16 vCPUs (AMD EPYC).", "r²SCAN+rVV10 elastic constants in VASP, 6 runs (99 to 102 atoms): 787 to 1,618 s each on 16 vCPUs (AMD EPYC, Intel Xeon).", "HSE06 levels in VASP, 4 runs (99 to 102 atoms): 236 to 377 s each on 16 vCPUs (AMD EPYC, Intel Xeon).", "r²SCAN optical spectrum in VASP, 4 runs (99 to 102 atoms): 540 to 935 s each on 16 vCPUs (AMD EPYC, Intel Xeon)."]}